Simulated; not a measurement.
{"series": "Core levels of the products of the adsorption of SiMe3(NHSiMe3) on the close-packed faces of bare metals", "what_changes": "the metal", "about": "These values are gathered from the members' own records, and the series may have further members that aren't given here. A pair of members is compared in the methods that have both. The methods disagree on it if two put it in opposite orders, each by more than any stated margin, and it's otherwise too close to tell if one is within that margin. Signs are counted likewise. A percentage is null where the mean size is within the margin. Agreement between methods doesn't show that they're right.", "quantities": [{"quantity": "Si 2p3/2 binding energy from the Fermi level, in eV", "methods_and_checks": ["Plane-wave PAW DFT in VASP 6.6.1, as the difference of total energies with and without a core hole, corrected on a surface for the hole's periodic images. Each functional takes the same structure, which r²SCAN+rVV10 in our DFT code relaxed, mostly from a learned potential's proposal. Each element's binding energies are tied to one measured line, so the functionals' agreement on their size shows little, and it's their changes between members that test them. The runs have a frozen core, and on our test molecules r²SCAN's 2p shifts of Al, Si, P and S were on average 6 to 7% larger than all-electron PySCF's, by up to 0.6 eV, and some metals' were off by as large a share or more. A small shift whose initial- and final-state parts nearly cancel can be off by a larger one. A member with unlike atoms of an element gives the sort that its note names. Unless the quantity names an element, that atom can be of another element from one member to the next, as the one that binds comes first. Outside metals each face has its own zero, its vacuum level, so a change of binding energy between faces includes that of their potentials, and spectra wouldn't show it as it stands. Members can differ in their site and coverage, and their own records have the known errors."], "members": [{"member": "bare Ti(0001)", "note": "2p3/2 of Si in C6H12NSi2, bonded to N and 3 C; its sort is unchecked against measurements", "r²SCAN": 100.63, "RPBE": 100.6, "PBEsol": 100.6}, {"member": "bare Co(0001)", "note": "2p3/2 of Si in C5H16NSi2, bonded to N and 2 C, and to Co of the surface; its sort is unchecked against measurements", "r²SCAN": 99.8, "RPBE": 99.91, "PBEsol": 99.93}, {"member": "bare Ru(0001)", "note": "2p3/2 of Si in C5H16NSi2, bonded to N and 2 C, and to Ru of the surface; its sort is unchecked against measurements", "r²SCAN": 100.12, "RPBE": 100.13, "PBEsol": 100.13}, {"member": "bare Rh(111)", "note": "2p3/2 of Si in C4H13NSi2, bonded to N and C, and to 3 Rh of the surface; its sort is unchecked against measurements", "r²SCAN": 100.02, "RPBE": 100.04, "PBEsol": 100.08}, {"member": "bare W(110)", "note": "2p3/2 of Si in C5H16NSi2, bonded to N and 2 C, and to 2 W of the surface; its sort is unchecked against measurements", "r²SCAN": 100.26, "RPBE": 100.28, "PBEsol": 100.31}, {"member": "bare Ir(111)", "note": "2p3/2 of Si in C4H13NSi2, bonded to N and 2 C, and to Ir of the surface; its sort is unchecked against measurements", "r²SCAN": 100.28, "RPBE": 100.3, "PBEsol": 100.31}, {"member": "bare Pt(111)", "note": "2p3/2 of Si in C5H16NSi2, bonded to N and 2 C, and to Pt of the surface; its sort is unchecked against measurements", "r²SCAN": 100.04, "RPBE": 100.07, "PBEsol": 100.07}], "agreement": {"margin": 0.1, "all methods": {"on_each_member's_sign": {"agree": 7, "disagree": 0}, "on_each_pair's_order": {"agree": 17, "disagree": 0, "too_close_to_tell": 4}}, "RPBE against r²SCAN": {"on_each_member's_sign": {"agree": 7, "disagree": 0}, "on_each_pair's_order": {"agree": 17, "disagree": 0, "too_close_to_tell": 4}, "mean_difference": 0.0257, "mean_absolute_difference_as_percent_of_the_mean_size": 0.0, "mean_absolute_difference_in_changes_between_members_as_percent_of_their_mean_size": 14.2}, "PBEsol against r²SCAN": {"on_each_member's_sign": {"agree": 7, "disagree": 0}, "on_each_pair's_order": {"agree": 17, "disagree": 0, "too_close_to_tell": 4}, "mean_difference": 0.04, "mean_absolute_difference_as_percent_of_the_mean_size": 0.0, "mean_absolute_difference_in_changes_between_members_as_percent_of_their_mean_size": 18.6}}}, {"quantity": "shift from free SiMe3(NHSiMe3)'s Si bonded to N and 3 C, in eV", "methods_and_checks": ["Plane-wave PAW DFT in VASP 6.6.1, as the difference of total energies with and without a core hole, corrected on a surface for the hole's periodic images. Each functional takes the same structure, which r²SCAN+rVV10 in our DFT code relaxed, mostly from a learned potential's proposal. Each element's binding energies are tied to one measured line, so the functionals' agreement on their size shows little, and it's their changes between members that test them. The runs have a frozen core, and on our test molecules r²SCAN's 2p shifts of Al, Si, P and S were on average 6 to 7% larger than all-electron PySCF's, by up to 0.6 eV, and some metals' were off by as large a share or more. A small shift whose initial- and final-state parts nearly cancel can be off by a larger one. A member with unlike atoms of an element gives the sort that its note names. Unless the quantity names an element, that atom can be of another element from one member to the next, as the one that binds comes first. Outside metals each face has its own zero, its vacuum level, so a change of binding energy between faces includes that of their potentials, and spectra wouldn't show it as it stands. Members can differ in their site and coverage, and their own records have the known errors."], "members": [{"member": "bare Ti(0001)", "note": "2p3/2 of Si in C6H12NSi2, bonded to N and 3 C; counted from free SiMe3(NHSiMe3)'s Si bonded to N and 3 C; its sort is unchecked against measurements", "r²SCAN": -0.7, "RPBE": -0.9, "PBEsol": -0.79}, {"member": "bare Co(0001)", "note": "2p3/2 of Si in C5H16NSi2, bonded to N and 2 C, and to Co of the surface; counted from free SiMe3(NHSiMe3)'s Si bonded to N and 3 C; its sort is unchecked against measurements", "r²SCAN": -1.08, "RPBE": -1.11, "PBEsol": -0.85}, {"member": "bare Ru(0001)", "note": "2p3/2 of Si in C5H16NSi2, bonded to N and 2 C, and to Ru of the surface; counted from free SiMe3(NHSiMe3)'s Si bonded to N and 3 C; its sort is unchecked against measurements", "r²SCAN": -0.73, "RPBE": -0.81, "PBEsol": -0.58}, {"member": "bare Rh(111)", "note": "2p3/2 of Si in C4H13NSi2, bonded to N and C, and to 3 Rh of the surface; counted from free SiMe3(NHSiMe3)'s Si bonded to N and 3 C; its sort is unchecked against measurements", "r²SCAN": -0.73, "RPBE": -0.79, "PBEsol": -0.51}, {"member": "bare W(110)", "note": "2p3/2 of Si in C5H16NSi2, bonded to N and 2 C, and to 2 W of the surface; counted from free SiMe3(NHSiMe3)'s Si bonded to N and 3 C; its sort is unchecked against measurements", "r²SCAN": -0.72, "RPBE": -0.85, "PBEsol": -0.66}, {"member": "bare Ir(111)", "note": "2p3/2 of Si in C4H13NSi2, bonded to N and 2 C, and to Ir of the surface; counted from free SiMe3(NHSiMe3)'s Si bonded to N and 3 C; its sort is unchecked against measurements", "r²SCAN": -0.05, "RPBE": -0.15, "PBEsol": 0.07}, {"member": "bare Pt(111)", "note": "2p3/2 of Si in C5H16NSi2, bonded to N and 2 C, and to Pt of the surface; counted from free SiMe3(NHSiMe3)'s Si bonded to N and 3 C; its sort is unchecked against measurements", "r²SCAN": -0.07, "RPBE": -0.2, "PBEsol": 0.02}], "agreement": {"margin": 0.1, "all methods": {"on_each_member's_sign": {"agree": 5, "disagree": 0, "too_close_to_tell": 2}, "on_each_pair's_order": {"agree": 13, "disagree": 0, "too_close_to_tell": 8}}, "RPBE against r²SCAN": {"on_each_member's_sign": {"agree": 5, "disagree": 0, "too_close_to_tell": 2}, "on_each_pair's_order": {"agree": 14, "disagree": 0, "too_close_to_tell": 7}, "mean_difference": -0.104, "mean_absolute_difference_as_percent_of_the_mean_size": 17.9, "mean_absolute_difference_in_changes_between_members_as_percent_of_their_mean_size": 15.8}, "PBEsol against r²SCAN": {"on_each_member's_sign": {"agree": 5, "disagree": 0, "too_close_to_tell": 2}, "on_each_pair's_order": {"agree": 13, "disagree": 0, "too_close_to_tell": 8}, "mean_difference": 0.111, "mean_absolute_difference_as_percent_of_the_mean_size": 23.5, "mean_absolute_difference_in_changes_between_members_as_percent_of_their_mean_size": 30.2}}}, {"quantity": "N 1s binding energy from the Fermi level, in eV", "methods_and_checks": ["Plane-wave PAW DFT in VASP 6.6.1, as the difference of total energies with and without a core hole, corrected on a surface for the hole's periodic images. Each functional takes the same structure, which r²SCAN+rVV10 in our DFT code relaxed, mostly from a learned potential's proposal. Each element's binding energies are tied to one measured line, so the functionals' agreement on their size shows little, and it's their changes between members that test them. The runs have a frozen core, and on our test molecules r²SCAN's 2p shifts of Al, Si, P and S were on average 6 to 7% larger than all-electron PySCF's, by up to 0.6 eV, and some metals' were off by as large a share or more. A small shift whose initial- and final-state parts nearly cancel can be off by a larger one. A member with unlike atoms of an element gives the sort that its note names. Unless the quantity names an element, that atom can be of another element from one member to the next, as the one that binds comes first. Outside metals each face has its own zero, its vacuum level, so a change of binding energy between faces includes that of their potentials, and spectra wouldn't show it as it stands. Members can differ in their site and coverage, and their own records have the known errors."], "members": [{"member": "bare Ti(0001)", "note": "1s of N in C6H12NSi2, bonded to 2 Si, and to 3 Ti of the surface; its sort is unchecked against measurements", "r²SCAN": 397.3, "RPBE": 397.32, "PBEsol": 397.51}, {"member": "bare Co(0001)", "note": "1s of N in C5H16NSi2, bonded to H and 2 Si, and to Co of the surface; its sort is unchecked against measurements", "r²SCAN": 397.76, "RPBE": 397.85, "PBEsol": 397.92}, {"member": "bare Ru(0001)", "note": "1s of N in C5H16NSi2, bonded to H and 2 Si, and to Ru of the surface; its sort is unchecked against measurements", "r²SCAN": 397.95, "RPBE": 397.96, "PBEsol": 398.03}, {"member": "bare Rh(111)", "note": "1s of N in C4H13NSi2, bonded to H and 2 Si, and to Rh of the surface; its sort is unchecked against measurements", "r²SCAN": 398.07, "RPBE": 398.07, "PBEsol": 398.14}, {"member": "bare W(110)", "note": "1s of N in C5H16NSi2, bonded to H and 2 Si, and to W of the surface; its sort is unchecked against measurements", "r²SCAN": 398.26, "RPBE": 398.28, "PBEsol": 398.36}, {"member": "bare Ir(111)", "note": "1s of N in C4H13NSi2, bonded to H and 2 Si, and to Ir of the surface; its sort is unchecked against measurements", "r²SCAN": 398.01, "RPBE": 398.04, "PBEsol": 398.15}, {"member": "bare Pt(111)", "note": "1s of N in C5H16NSi2, bonded to H and 2 Si, and to Pt of the surface; its sort is unchecked against measurements", "r²SCAN": 397.84, "RPBE": 397.89, "PBEsol": 397.96}], "agreement": {"margin": 0.1, "all methods": {"on_each_member's_sign": {"agree": 7, "disagree": 0}, "on_each_pair's_order": {"agree": 17, "disagree": 0, "too_close_to_tell": 4}}, "RPBE against r²SCAN": {"on_each_member's_sign": {"agree": 7, "disagree": 0}, "on_each_pair's_order": {"agree": 17, "disagree": 0, "too_close_to_tell": 4}, "mean_difference": 0.0314, "mean_absolute_difference_as_percent_of_the_mean_size": 0.0, "mean_absolute_difference_in_changes_between_members_as_percent_of_their_mean_size": 9.8}, "PBEsol against r²SCAN": {"on_each_member's_sign": {"agree": 7, "disagree": 0}, "on_each_pair's_order": {"agree": 17, "disagree": 0, "too_close_to_tell": 4}, "mean_difference": 0.126, "mean_absolute_difference_as_percent_of_the_mean_size": 0.0, "mean_absolute_difference_in_changes_between_members_as_percent_of_their_mean_size": 16.9}}}, {"quantity": "shift from free SiMe3(NHSiMe3)'s N bonded to H and 2 Si, in eV", "methods_and_checks": ["Plane-wave PAW DFT in VASP 6.6.1, as the difference of total energies with and without a core hole, corrected on a surface for the hole's periodic images. Each functional takes the same structure, which r²SCAN+rVV10 in our DFT code relaxed, mostly from a learned potential's proposal. Each element's binding energies are tied to one measured line, so the functionals' agreement on their size shows little, and it's their changes between members that test them. The runs have a frozen core, and on our test molecules r²SCAN's 2p shifts of Al, Si, P and S were on average 6 to 7% larger than all-electron PySCF's, by up to 0.6 eV, and some metals' were off by as large a share or more. A small shift whose initial- and final-state parts nearly cancel can be off by a larger one. A member with unlike atoms of an element gives the sort that its note names. Unless the quantity names an element, that atom can be of another element from one member to the next, as the one that binds comes first. Outside metals each face has its own zero, its vacuum level, so a change of binding energy between faces includes that of their potentials, and spectra wouldn't show it as it stands. Members can differ in their site and coverage, and their own records have the known errors."], "members": [{"member": "bare Ti(0001)", "note": "1s of N in C6H12NSi2, bonded to 2 Si, and to 3 Ti of the surface; counted from free SiMe3(NHSiMe3)'s N bonded to H and 2 Si; its sort is unchecked against measurements", "r²SCAN": -1.25, "RPBE": -1.39, "PBEsol": -1.19}, {"member": "bare Co(0001)", "note": "1s of N in C5H16NSi2, bonded to H and 2 Si, and to Co of the surface; counted from free SiMe3(NHSiMe3)'s N bonded to H and 2 Si; its sort is unchecked against measurements", "r²SCAN": -0.34, "RPBE": -0.39, "PBEsol": -0.17}, {"member": "bare Ru(0001)", "note": "1s of N in C5H16NSi2, bonded to H and 2 Si, and to Ru of the surface; counted from free SiMe3(NHSiMe3)'s N bonded to H and 2 Si; its sort is unchecked against measurements", "r²SCAN": -0.11, "RPBE": -0.2, "PBEsol": 0.01}, {"member": "bare Rh(111)", "note": "1s of N in C4H13NSi2, bonded to H and 2 Si, and to Rh of the surface; counted from free SiMe3(NHSiMe3)'s N bonded to H and 2 Si; its sort is unchecked against measurements", "r²SCAN": 0.1, "RPBE": 0.01, "PBEsol": 0.23}, {"member": "bare W(110)", "note": "1s of N in C5H16NSi2, bonded to H and 2 Si, and to W of the surface; counted from free SiMe3(NHSiMe3)'s N bonded to H and 2 Si; its sort is unchecked against measurements", "r²SCAN": 0.06, "RPBE": -0.07, "PBEsol": 0.09}, {"member": "bare Ir(111)", "note": "1s of N in C4H13NSi2, bonded to H and 2 Si, and to Ir of the surface; counted from free SiMe3(NHSiMe3)'s N bonded to H and 2 Si; its sort is unchecked against measurements", "r²SCAN": 0.46, "RPBE": 0.37, "PBEsol": 0.6}, {"member": "bare Pt(111)", "note": "1s of N in C5H16NSi2, bonded to H and 2 Si, and to Pt of the surface; counted from free SiMe3(NHSiMe3)'s N bonded to H and 2 Si; its sort is unchecked against measurements", "r²SCAN": 0.52, "RPBE": 0.4, "PBEsol": 0.61}], "agreement": {"margin": 0.1, "all methods": {"on_each_member's_sign": {"agree": 4, "disagree": 0, "too_close_to_tell": 3}, "on_each_pair's_order": {"agree": 18, "disagree": 0, "too_close_to_tell": 3}}, "RPBE against r²SCAN": {"on_each_member's_sign": {"agree": 5, "disagree": 0, "too_close_to_tell": 2}, "on_each_pair's_order": {"agree": 19, "disagree": 0, "too_close_to_tell": 2}, "mean_difference": -0.101, "mean_absolute_difference_as_percent_of_the_mean_size": 25.0, "mean_absolute_difference_in_changes_between_members_as_percent_of_their_mean_size": 5.3}, "PBEsol against r²SCAN": {"on_each_member's_sign": {"agree": 4, "disagree": 0, "too_close_to_tell": 3}, "on_each_pair's_order": {"agree": 18, "disagree": 0, "too_close_to_tell": 3}, "mean_difference": 0.106, "mean_absolute_difference_as_percent_of_the_mean_size": 26.1, "mean_absolute_difference_in_changes_between_members_as_percent_of_their_mean_size": 8.7}}}, {"quantity": "C 1s binding energy from the Fermi level, in eV", "methods_and_checks": ["Plane-wave PAW DFT in VASP 6.6.1, as the difference of total energies with and without a core hole, corrected on a surface for the hole's periodic images. Each functional takes the same structure, which r²SCAN+rVV10 in our DFT code relaxed, mostly from a learned potential's proposal. Each element's binding energies are tied to one measured line, so the functionals' agreement on their size shows little, and it's their changes between members that test them. The runs have a frozen core, and on our test molecules r²SCAN's 2p shifts of Al, Si, P and S were on average 6 to 7% larger than all-electron PySCF's, by up to 0.6 eV, and some metals' were off by as large a share or more. A small shift whose initial- and final-state parts nearly cancel can be off by a larger one. A member with unlike atoms of an element gives the sort that its note names. Unless the quantity names an element, that atom can be of another element from one member to the next, as the one that binds comes first. Outside metals each face has its own zero, its vacuum level, so a change of binding energy between faces includes that of their potentials, and spectra wouldn't show it as it stands. Members can differ in their site and coverage, and their own records have the known errors."], "members": [{"member": "bare Ti(0001)", "note": "1s of C in C6H12NSi2, bonded to H and Si, and to 3 Ti of the surface; its sort is unchecked against measurements", "r²SCAN": 282.24, "RPBE": 282.38, "PBEsol": 282.56}, {"member": "bare Co(0001)", "note": "1s of C in CH3, bonded to 3 H, and to 3 Co of the surface; its sort is unchecked against measurements", "r²SCAN": 283.76, "RPBE": 283.93, "PBEsol": 283.97}, {"member": "bare Ru(0001)", "note": "1s of C in CH3, bonded to 3 H, and to 3 Ru of the surface; its sort is unchecked against measurements", "r²SCAN": 284.54, "RPBE": 284.58, "PBEsol": 284.65}, {"member": "bare Rh(111)", "note": "1s of C in CH3, bonded to 3 H, and to 2 Rh of the surface; its sort is unchecked against measurements", "r²SCAN": 283.98, "RPBE": 284.02, "PBEsol": 284.07}, {"member": "bare W(110)", "note": "1s of C in CH3, bonded to 3 H, and to 3 W of the surface; its sort is unchecked against measurements", "r²SCAN": 284.41, "RPBE": 284.47, "PBEsol": 284.53}, {"member": "bare Ir(111)", "note": "1s of C in CH3, bonded to 3 H, and to 2 Ir of the surface; its sort is unchecked against measurements", "r²SCAN": 284.45, "RPBE": 284.5, "PBEsol": 284.55}, {"member": "bare Pt(111)", "note": "1s of C in CH3, bonded to 3 H, and to Pt of the surface; its sort is unchecked against measurements", "r²SCAN": 283.23, "RPBE": 283.3, "PBEsol": 283.31}], "agreement": {"margin": 0.1, "all methods": {"on_each_member's_sign": {"agree": 7, "disagree": 0}, "on_each_pair's_order": {"agree": 18, "disagree": 0, "too_close_to_tell": 3}}, "RPBE against r²SCAN": {"on_each_member's_sign": {"agree": 7, "disagree": 0}, "on_each_pair's_order": {"agree": 18, "disagree": 0, "too_close_to_tell": 3}, "mean_difference": 0.0814, "mean_absolute_difference_as_percent_of_the_mean_size": 0.0, "mean_absolute_difference_in_changes_between_members_as_percent_of_their_mean_size": 6.1}, "PBEsol against r²SCAN": {"on_each_member's_sign": {"agree": 7, "disagree": 0}, "on_each_pair's_order": {"agree": 18, "disagree": 0, "too_close_to_tell": 3}, "mean_difference": 0.147, "mean_absolute_difference_as_percent_of_the_mean_size": 0.1, "mean_absolute_difference_in_changes_between_members_as_percent_of_their_mean_size": 9.8}}}, {"quantity": "shift from free SiMe3(NHSiMe3)'s C bonded to 3 H and Si, in eV", "methods_and_checks": ["Plane-wave PAW DFT in VASP 6.6.1, as the difference of total energies with and without a core hole, corrected on a surface for the hole's periodic images. Each functional takes the same structure, which r²SCAN+rVV10 in our DFT code relaxed, mostly from a learned potential's proposal. Each element's binding energies are tied to one measured line, so the functionals' agreement on their size shows little, and it's their changes between members that test them. The runs have a frozen core, and on our test molecules r²SCAN's 2p shifts of Al, Si, P and S were on average 6 to 7% larger than all-electron PySCF's, by up to 0.6 eV, and some metals' were off by as large a share or more. A small shift whose initial- and final-state parts nearly cancel can be off by a larger one. A member with unlike atoms of an element gives the sort that its note names. Unless the quantity names an element, that atom can be of another element from one member to the next, as the one that binds comes first. Outside metals each face has its own zero, its vacuum level, so a change of binding energy between faces includes that of their potentials, and spectra wouldn't show it as it stands. Members can differ in their site and coverage, and their own records have the known errors."], "members": [{"member": "bare Ti(0001)", "note": "1s of C in C6H12NSi2, bonded to H and Si, and to 3 Ti of the surface; counted from free SiMe3(NHSiMe3)'s C bonded to 3 H and Si; its sort is unchecked against measurements", "r²SCAN": -2.79, "RPBE": -2.86, "PBEsol": -2.58}, {"member": "bare Co(0001)", "note": "1s of C in CH3, bonded to 3 H, and to 3 Co of the surface; counted from free SiMe3(NHSiMe3)'s C bonded to 3 H and Si; its sort is unchecked against measurements", "r²SCAN": -0.82, "RPBE": -0.85, "PBEsol": -0.56}, {"member": "bare Ru(0001)", "note": "1s of C in CH3, bonded to 3 H, and to 3 Ru of the surface; counted from free SiMe3(NHSiMe3)'s C bonded to 3 H and Si; its sort is unchecked against measurements", "r²SCAN": 0.0, "RPBE": -0.1, "PBEsol": 0.19}, {"member": "bare Rh(111)", "note": "1s of C in CH3, bonded to 3 H, and to 2 Rh of the surface; counted from free SiMe3(NHSiMe3)'s C bonded to 3 H and Si; its sort is unchecked against measurements", "r²SCAN": -0.48, "RPBE": -0.56, "PBEsol": -0.28}, {"member": "bare W(110)", "note": "1s of C in CH3, bonded to 3 H, and to 3 W of the surface; counted from free SiMe3(NHSiMe3)'s C bonded to 3 H and Si; its sort is unchecked against measurements", "r²SCAN": -0.27, "RPBE": -0.41, "PBEsol": -0.19}, {"member": "bare Ir(111)", "note": "1s of C in CH3, bonded to 3 H, and to 2 Ir of the surface; counted from free SiMe3(NHSiMe3)'s C bonded to 3 H and Si; its sort is unchecked against measurements", "r²SCAN": 0.43, "RPBE": 0.3, "PBEsol": 0.56}, {"member": "bare Pt(111)", "note": "1s of C in CH3, bonded to 3 H, and to Pt of the surface; counted from free SiMe3(NHSiMe3)'s C bonded to 3 H and Si; its sort is unchecked against measurements", "r²SCAN": -0.57, "RPBE": -0.72, "PBEsol": -0.49}], "agreement": {"margin": 0.1, "all methods": {"on_each_member's_sign": {"agree": 6, "disagree": 0, "too_close_to_tell": 1}, "on_each_pair's_order": {"agree": 18, "disagree": 0, "too_close_to_tell": 3}}, "RPBE against r²SCAN": {"on_each_member's_sign": {"agree": 6, "disagree": 0, "too_close_to_tell": 1}, "on_each_pair's_order": {"agree": 20, "disagree": 0, "too_close_to_tell": 1}, "mean_difference": -0.1, "mean_absolute_difference_as_percent_of_the_mean_size": 13.1, "mean_absolute_difference_in_changes_between_members_as_percent_of_their_mean_size": 4.7}, "PBEsol against r²SCAN": {"on_each_member's_sign": {"agree": 6, "disagree": 0, "too_close_to_tell": 1}, "on_each_pair's_order": {"agree": 18, "disagree": 0, "too_close_to_tell": 3}, "mean_difference": 0.164, "mean_absolute_difference_as_percent_of_the_mean_size": 21.5, "mean_absolute_difference_in_changes_between_members_as_percent_of_their_mean_size": 7.5}}}, {"quantity": "shift from the substrate's own line, of a surface atom that the species has changed, in eV", "methods_and_checks": ["Plane-wave PAW DFT in VASP 6.6.1, as the difference of total energies with and without a core hole, corrected on a surface for the hole's periodic images. Each functional takes the same structure, which r²SCAN+rVV10 in our DFT code relaxed, mostly from a learned potential's proposal. Each element's binding energies are tied to one measured line, so the functionals' agreement on their size shows little, and it's their changes between members that test them. The runs have a frozen core, and on our test molecules r²SCAN's 2p shifts of Al, Si, P and S were on average 6 to 7% larger than all-electron PySCF's, by up to 0.6 eV, and some metals' were off by as large a share or more. A small shift whose initial- and final-state parts nearly cancel can be off by a larger one. A member with unlike atoms of an element gives the sort that its note names. Unless the quantity names an element, that atom can be of another element from one member to the next, as the one that binds comes first. Outside metals each face has its own zero, its vacuum level, so a change of binding energy between faces includes that of their potentials, and spectra wouldn't show it as it stands. Members can differ in their site and coverage, and their own records have the known errors."], "members": [{"member": "bare Ti(0001)", "note": "2p3/2 of surface Ti bonded to 2 H and 9 Ti, and to C and N of the species; its sort is unchecked against measurements", "r²SCAN": 0.38, "RPBE": 0.37, "PBEsol": 0.35}, {"member": "bare Co(0001)", "note": "2p3/2 of surface Co bonded to 9 Co, and to N of the species; its own record has a doubt; its sort is unchecked against measurements", "r²SCAN": -0.12, "RPBE": -0.13, "PBEsol": -0.13}, {"member": "bare Ru(0001)", "note": "3d5/2 of surface Ru bonded to 9 Ru, and to C and Si of the species; its sort is unchecked against measurements", "r²SCAN": -0.23, "RPBE": -0.23, "PBEsol": -0.23}, {"member": "bare Rh(111)", "note": "3d5/2 of surface Rh bonded to 9 Rh, and to C and Si of the species; its sort is unchecked against measurements", "r²SCAN": 0.13, "RPBE": 0.08, "PBEsol": 0.03}, {"member": "bare W(110)", "note": "4f7/2 of surface W bonded to 10 W, and to C of the species; its sort is unchecked against measurements", "r²SCAN": -0.23, "RPBE": -0.22, "PBEsol": -0.21}, {"member": "bare Ir(111)", "note": "4f7/2 of surface Ir bonded to 9 Ir, and to C and Si of the species; its sort is unchecked against measurements", "r²SCAN": -0.12, "RPBE": -0.14, "PBEsol": -0.16}, {"member": "bare Pt(111)", "note": "4f7/2 of surface Pt bonded to 9 Pt, and to C of the species; its sort is unchecked against measurements", "r²SCAN": 0.45, "RPBE": 0.36, "PBEsol": 0.32}], "agreement": {"margin": 0.1, "all methods": {"on_each_member's_sign": {"agree": 6, "disagree": 0, "too_close_to_tell": 1}, "on_each_pair's_order": {"agree": 14, "disagree": 0, "too_close_to_tell": 7}}, "RPBE against r²SCAN": {"on_each_member's_sign": {"agree": 6, "disagree": 0, "too_close_to_tell": 1}, "on_each_pair's_order": {"agree": 14, "disagree": 0, "too_close_to_tell": 7}, "mean_difference": -0.0243, "mean_absolute_difference_as_percent_of_the_mean_size": 11.4, "mean_absolute_difference_in_changes_between_members_as_percent_of_their_mean_size": 11.7}, "PBEsol against r²SCAN": {"on_each_member's_sign": {"agree": 6, "disagree": 0, "too_close_to_tell": 1}, "on_each_pair's_order": {"agree": 14, "disagree": 0, "too_close_to_tell": 7}, "mean_difference": -0.0414, "mean_absolute_difference_as_percent_of_the_mean_size": 19.9, "mean_absolute_difference_in_changes_between_members_as_percent_of_their_mean_size": 19.4}}}]}